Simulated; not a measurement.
{"material": "amorphous Ba₃₈Hf₃₈Zr₂₄ oxide", "family": "amorphous high-κ oxides", "design": {"base": "Hf", "second": "Zr", "second_percent": 24, "third": "Ba", "third_percent": 38, "fourth": null, "fourth_percent": 0, "nitrogen": 0}, "nominal_atomic_percent": {"Ba": 14.5, "Hf": 14.5, "O": 61.83, "Zr": 9.16}, "method": "One cell of this glass, which learned potentials quenched from the melt and DFT then relaxed. One cell's values scatter about the glass's. Springs kept the hot anions from pairing. So fast a quench leaves more disorder than a real glass has, and the composition may really crystallise or unmix. VASP then calculated the cells in r²SCAN+rVV10 at one k-point, without spin. A cell counts as relaxed if no force is over 0.15 eV/Å. A learned potential proposes how the ions follow a strain or a field, and directions in which it slides are pinned. That can leave one cell's modulus a fifth too high. The moduli are Voigt's averages, an upper bound. Neighbours are counted within 1.32 times the cation's usual distance to its three nearest anions, and their means are over the cations. The mean bond length averages each kind of bond's median. The formation energy is from the elements' crystals and molecules, whose runs had their own cutoff and k-meshes, with no correction. The electrons' responses are plain r²SCAN's. The spectrum is of independent electrons on a finer mesh, with the empty bands raised by HSE06's shift. Tauc's line is fitted where α is 30,000 to 200,000 per cm, and no gap is given where it ends well below the cells' lowest transitions. The index is at 633 nm, from ε∞ in a finite field, with that spectrum's dispersion.", "check_against_measurements": {"summary": "Against measurements on dense films and bulk glasses of oxides and oxynitrides, this method's mean error, and its root-mean-square error in a change, were: density 1% low and 5% (45 cases); Young's modulus 18% low and 21% (29 cases); index 1% high and 3% (34 cases); dielectric constant κ 3% low and 37% (76 cases); Tauc gap 13% low and 23% (31 cases, and 1 with no value). Over amorphous materials of all sorts, they were 1% high and 2% for 50 bond lengths, and 1% high and 13% for 53 coordination numbers. No formation energy or thermal conductivity was compared.", "properties": {"density": {"bar": "met", "least_change_taken_as_resolved": "12%"}, "Young's modulus": {"bar": "missed, with an error in a change of 21% (23% among films), against a bar of 11% and 64% for predicting no change", "least_change_taken_as_resolved": "26%"}, "refractive index": {"bar": "missed, with an error in a change of 4.1% among films, against a bar of 3.5% and 19% for predicting no change", "least_change_taken_as_resolved": "7%"}, "dielectric constant κ": {"bar": "missed, with an error in a change of 37% (45% among films), against a bar of 15% and 90% for predicting no change", "least_change_taken_as_resolved": "57%"}, "Tauc gap": {"bar": "missed, with an error in a change of 23%, against a bar of 9% and 39% for predicting no change", "least_change_taken_as_resolved": "26%"}, "mean bond length": {"bar": "missed, with an error in a change of 2.7% among films, against a bar of 2% and 22% for predicting no change", "least_change_taken_as_resolved": "4%"}, "mean coordination number": {"bar": "missed, with an error in a change of 13% (15% among films), against a bar of 10% and 69% for predicting no change", "least_change_taken_as_resolved": "17%"}}}, "atoms_in_the_cell": {"Ba": 15, "Hf": 15, "O": 63, "Zr": 9}, "density_g_per_cm3": 6.574, "youngs_modulus_gpa": 70.95, "mean_coordination": 6.179, "mean_bond_length_angstrom": 2.361, "formation_energy_ev_per_atom": -3.543, "static_dielectric_constant": 16.48, "refractive_index": 1.953, "tauc_gap_ev": 5.323, "bulk_modulus_gpa": 77.064, "shear_modulus_gpa": 26.345, "electronic_dielectric_constant": 3.703, "hse06_gap_between_levels_at_gamma_ev": 5.146, "failures": [], "structure_from_the_learned_potential": {"cubic_cell_side_angstrom": 11.861, "positions_angstrom": {"Ba": [[6.022, 4.246, 10.216], [10.299, 8.92, 4.278], [5.323, 2.59, 5.405], [9.17, 0.67, 4.623], [10.573, 5.635, 0.588], [3.218, 1.908, 9.783], [10.237, 10.529, 0.446], [8.053, 4.102, 7.087], [0.283, 2.282, 0.422], [2.024, 9.425, 6.586], [3.401, 5.367, 1.339], [4.075, 9.816, 0.576], [1.064, 1.913, 5.487], [1.273, 7.034, 10.058], [6.972, 8.542, 6.592]], "Hf": [[11.767, 4.156, 8.976], [6.975, 9.81, 3.099], [8.041, 3.538, 2.009], [10.967, 1.189, 8.483], [10.554, 9.821, 8.802], [1.625, 10.645, 9.936], [6.854, 0.586, 1.265], [4.806, 11.028, 8.066], [10.415, 5.485, 4.323], [10.967, 6.795, 7.32], [4.223, 11.326, 4.225], [8.879, 2.015, 10.907], [4.697, 8.119, 9.563], [1.169, 10.92, 3.316], [8.643, 7.148, 9.572]], "O": [[0.198, 11.302, 8.518], [2.327, 11.473, 4.973], [7.642, 5.601, 9.054], [7.766, 1.693, 2.685], [5.274, 3.997, 7.773], [4.917, 0.639, 0.657], [0.173, 9.557, 2.067], [8.237, 10.924, 2.032], [7.714, 2.383, 9.314], [3.989, 6.39, 8.822], [2.831, 8.988, 10.131], [4.921, 11.541, 6.101], [3.978, 1.481, 3.57], [7.997, 9.975, 4.724], [5.113, 6.997, 11.475], [7.046, 5.326, 1.538], [10.523, 6.115, 9.305], [9.586, 3.255, 0.452], [5.153, 10.188, 10.079], [0.236, 4.308, 4.697], [3.066, 4.328, 6.024], [6.922, 10.666, 8.276], [5.0, 9.314, 4.146], [8.555, 6.977, 11.579], [7.502, 1.576, 6.387], [10.515, 0.847, 10.807], [9.696, 4.259, 2.925], [7.815, 0.081, 11.257], [9.101, 9.328, 10.164], [5.436, 1.0, 8.617], [11.399, 11.24, 4.389], [2.895, 11.422, 8.541], [1.063, 6.692, 0.673], [6.045, 6.071, 5.863], [0.695, 4.418, 10.67], [7.059, 4.011, 3.885], [4.6, 8.969, 7.729], [10.055, 5.283, 6.392], [7.168, 2.48, 0.321], [11.086, 6.803, 2.884], [0.758, 5.545, 7.655], [3.12, 11.019, 2.472], [11.79, 9.558, 10.407], [10.18, 2.984, 9.336], [9.372, 8.136, 7.807], [4.841, 6.204, 3.357], [6.729, 9.324, 0.371], [3.134, 7.936, 1.977], [2.894, 2.832, 0.662], [7.012, 7.823, 2.621], [0.04, 8.567, 7.903], [1.207, 0.91, 2.374], [2.022, 0.062, 11.324], [9.41, 11.628, 8.384], [1.836, 8.949, 4.041], [10.685, 1.684, 6.65], [3.14, 7.048, 5.867], [8.649, 6.586, 4.5], [2.03, 6.205, 3.554], [5.856, 11.462, 2.896], [0.85, 2.412, 8.539], [6.782, 8.149, 9.506], [11.791, 7.023, 5.473]], "Zr": [[3.673, 7.727, 3.92], [7.165, 10.114, 10.37], [7.444, 0.786, 8.126], [1.047, 7.702, 2.357], [1.571, 5.61, 5.432], [6.808, 5.958, 3.858], [6.825, 7.245, 0.666], [4.405, 5.571, 6.991], [3.252, 1.188, 1.724]]}}, "structure_relaxed_by_dft": {"cubic_cell_side_angstrom": 11.837, "positions_angstrom": {"Ba": [[5.995, 4.251, 10.215], [10.266, 8.901, 4.275], [5.291, 2.588, 5.388], [9.138, 0.671, 4.63], [10.549, 5.592, 0.586], [3.231, 1.919, 9.768], [10.221, 10.491, 0.441], [7.984, 4.134, 7.033], [0.29, 2.27, 0.388], [2.025, 9.41, 6.58], [3.386, 5.365, 1.308], [4.078, 9.793, 0.582], [1.066, 1.901, 5.46], [1.267, 7.024, 10.029], [6.944, 8.547, 6.568]], "Hf": [[11.746, 4.151, 8.931], [6.971, 9.794, 3.066], [8.016, 3.521, 2.012], [10.957, 1.189, 8.463], [10.537, 9.809, 8.769], [1.62, 10.635, 9.933], [6.832, 0.588, 1.255], [4.801, 11.011, 8.054], [10.401, 5.457, 4.325], [10.932, 6.777, 7.301], [4.221, 11.295, 4.202], [8.864, 1.999, 10.882], [4.685, 8.108, 9.559], [1.157, 10.893, 3.315], [8.638, 7.143, 9.547]], "O": [[0.208, 11.275, 8.495], [2.331, 11.434, 4.961], [7.627, 5.594, 9.045], [7.696, 1.69, 2.703], [5.257, 3.99, 7.765], [4.899, 0.637, 0.638], [0.156, 9.54, 2.07], [8.243, 10.934, 2.03], [7.709, 2.412, 9.29], [3.976, 6.374, 8.829], [2.823, 8.982, 10.123], [4.912, 11.516, 6.087], [3.972, 1.465, 3.551], [7.97, 9.97, 4.706], [5.105, 6.997, 11.455], [7.057, 5.316, 1.528], [10.504, 6.106, 9.287], [9.574, 3.201, 0.484], [5.146, 10.168, 10.063], [0.252, 4.29, 4.678], [3.049, 4.307, 6.02], [6.91, 10.652, 8.259], [5.0, 9.287, 4.12], [8.564, 6.981, 11.559], [7.467, 1.585, 6.372], [10.498, 0.814, 10.77], [9.676, 4.217, 2.946], [7.8, 0.087, 11.213], [9.09, 9.307, 10.133], [5.424, 1.006, 8.609], [11.383, 11.206, 4.424], [2.892, 11.407, 8.54], [1.056, 6.673, 0.672], [6.021, 6.064, 5.853], [0.709, 4.416, 10.626], [7.032, 4.004, 3.884], [4.582, 8.952, 7.718], [10.073, 5.208, 6.409], [7.147, 2.487, 0.321], [11.047, 6.778, 2.876], [0.781, 5.554, 7.633], [3.097, 10.99, 2.461], [11.77, 9.537, 10.379], [10.182, 2.967, 9.349], [9.345, 8.116, 7.774], [4.852, 6.203, 3.315], [6.728, 9.324, 0.395], [3.123, 7.924, 1.97], [2.891, 2.831, 0.639], [7.064, 7.801, 2.623], [0.038, 8.547, 7.872], [1.187, 0.921, 2.392], [2.019, 0.07, 11.336], [9.394, 11.609, 8.345], [1.82, 8.925, 4.034], [10.658, 1.69, 6.629], [3.133, 7.032, 5.865], [8.642, 6.558, 4.559], [2.031, 6.191, 3.549], [5.83, 11.426, 2.852], [0.859, 2.405, 8.503], [6.769, 8.136, 9.487], [11.734, 6.995, 5.449]], "Zr": [[3.661, 7.698, 3.909], [7.16, 10.099, 10.342], [7.428, 0.807, 8.116], [1.031, 7.682, 2.36], [1.562, 5.599, 5.439], [6.809, 5.954, 3.86], [6.829, 7.23, 0.67], [4.38, 5.566, 6.99], [3.223, 1.176, 1.705]]}}, "run_times": ["melt and quench on the learned potential PET-MAD-S 1.6 (with VASP's single points, to correct its pressure), 6 runs (97 to 102 atoms): 5,033 to 22,334 s each on 4 vCPUs (AMD EPYC, Intel Xeon).", "r²SCAN+rVV10 relaxation in VASP, 6 runs (97 to 102 atoms): 561 to 1,966 s each on 16 vCPUs (AMD EPYC, Intel Xeon).", "r²SCAN response to a field in VASP, 4 runs (97 to 102 atoms): 1,364 to 3,270 s each on 16 vCPUs (AMD EPYC, Intel Xeon).", "r²SCAN+rVV10 force constants in VASP, 4 runs (97 to 102 atoms): 651 to 1,901 s each on 16 vCPUs (AMD EPYC, Intel Xeon).", "r²SCAN+rVV10 elastic constants in VASP, 6 runs (97 to 102 atoms): 1,310 to 1,882 s each on 16 vCPUs (AMD EPYC, Intel Xeon).", "HSE06 levels in VASP, 4 runs (97 to 102 atoms): 340 to 474 s each on 16 vCPUs (AMD EPYC, Intel Xeon).", "r²SCAN optical spectrum in VASP, 4 runs (97 to 102 atoms): 792 to 1,245 s each on 16 vCPUs (AMD EPYC, Intel Xeon)."]}